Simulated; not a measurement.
{"formula": "MoO3", "space_group": "Pna2_1", "property": "Seebeck coefficient against doping and temperature", "of": {"carriers": "holes"}, "method": {"name": "Boltzmann equation at a constant relaxation time, on HSE06's bands with spin–orbit coupling, as our own script fitted them to its levels and r²SCAN's", "program": "The DFT code and BoltzTraP2 26.3.1", "known_error": "In our only tests with gaps over 1 eV in r²SCAN, on three oxides and TiCoSb, whose gaps reach 2.2 eV, it fell short of all 14 measured coefficients, typically by a third."}, "notes": ["BoltzTraP2 interpolated the bands from 439 k-points that symmetry leaves distinct, and misses further points near the edges by about 1 meV.", "Each mass is that of one parabolic band with as many holes and the same conductivity or Seebeck coefficient.", "The values without an axis are for grains of all orientations side by side.", "While one sign of carrier conducts, the coefficient depends on how the relaxation time changes with energy, and not on its length. The second set of values has scattering in proportion to the density of states, which in doped crystals missed measurements by more, nearly always falling short, and sometimes had the wrong sign.", "Doping only moves the Fermi level in the static crystal's bands, which is crude at 10²¹ per cm³. Phonon drag and polarons are left out, and whether the crystal can be so doped or so heated isn't calculated.", "The remaining notes are on the crystal's structure and ground state.", "The gap in r²SCAN is typically 20 to 30% too narrow, by our tests."], "caution": "Some of these results are doubtful; see the notes after them.", "structure": {"cell": {"a": 5.587, "b": 5.423, "c": 7.163}, "sites": [["Mo", "4a", 0.0834, 0.006, 0], ["O", "4a", 0.0083, 0.9309, 0.2479], ["O", "4a", 0.1987, 0.2867, 0.4594], ["O", "4a", 0.2488, 0.271, 0.0362]], "relaxed_in": "r²SCAN", "starting_structure": "a calculated one from the Materials Project"}, "values": {"net_doping_per_cm3": [1e+18, 1e+19, 1e+20, 1e+21], "seebeck_coefficient_microvolt_per_K": {"300 K": [771, 573, 378, 197], "600 K": [843, 645, 446, 248], "900 K": [873, 675, 476, 277]}, "seebeck_coefficient_with_scattering_by_density_of_states_microvolt_per_K": {"300 K": [667, 469, 281, 157], "600 K": [810, 612, 415, 231], "900 K": [853, 655, 457, 261]}, "seebeck_coefficient_by_axis_microvolt_per_K": {"a": {"300 K": [763, 565, 370, 191], "600 K": [840, 641, 443, 246], "900 K": [871, 673, 474, 275]}, "b": {"300 K": [762, 564, 370, 191], "600 K": [842, 644, 445, 248], "900 K": [874, 676, 478, 279]}, "c": {"300 K": [800, 601, 404, 215], "600 K": [850, 652, 453, 252], "900 K": [874, 675, 477, 276]}}, "conductivity_over_relaxation_time_1e18_per_ohm_m_s": {"300 K": [0.009, 0.09, 0.9, 9.1], "600 K": [0.0094, 0.094, 0.94, 9.4], "900 K": [0.0093, 0.093, 0.93, 9.3]}, "conductivity_over_relaxation_time_by_axis_1e18_per_ohm_m_s": {"a": {"300 K": [0.011, 0.1, 1.0, 10], "600 K": [0.01, 0.1, 1.0, 10], "900 K": [0.01, 0.1, 1.0, 10]}, "b": {"300 K": [0.01, 0.1, 1.0, 10], "600 K": [0.01, 0.1, 1.0, 10], "900 K": [0.01, 0.1, 1.0, 10]}, "c": {"300 K": [0.006, 0.06, 0.61, 6.7], "600 K": [0.0073, 0.073, 0.73, 7.5], "900 K": [0.0073, 0.073, 0.73, 7.3]}}, "fermi_level_below_the_valence_band_top_eV": {"300 K": [-0.15, -0.09, -0.03, 0.04], "600 K": [-0.37, -0.25, -0.13, 0.0], "900 K": [-0.6, -0.42, -0.24, -0.05]}, "conductivity_mass_in_electron_masses": {"300 K": [3.1, 3.1, 3.1, 3.1], "600 K": [3.0, 3.0, 3.0, 3.0], "900 K": [3.0, 3.0, 3.0, 3.0]}, "seebeck_mass_in_electron_masses": {"300 K": [8.6, 8.6, 8.8, 9.3], "600 K": [7.5, 7.5, 7.5, 7.2], "900 K": [6.3, 6.3, 6.3, 6.1]}, "highest_power_factor_over_relaxation_time_1e10_W_per_m_K2_s": {"300 K": 35, "600 K": 58, "900 K": 71}, "doping_at_that_power_factor_per_cm3": {"300 K": 1e+21, "600 K": 1e+21, "900 K": 1e+21}, "seebeck_coefficient_at_that_power_factor_microvolt_per_K": {"300 K": 197, "600 K": 248, "900 K": 277}, "gap_of_these_bands_eV": 3.07}, "ground_state": {"method": "r²SCAN", "program": "dft", "energy_above_hull_meV_per_atom": 0, "magnetic_order": "none"}, "notes_on_the_results": {"notes": ["The bands are r²SCAN's, corrected by a fit to HSE06's own levels at 38 k-points. Near the edges the fit misses a point that is left out of it by about 2 meV, on average.", "The bands have a gap of 3.07 eV, against a gap of 2.19 eV in r²SCAN with spin–orbit coupling.", "Within 0.3 eV of their top, the valence bands have maxima at Γ (one valley), at the zone-boundary point k = (0.5, 0.5, 0) (one valley, 0.06 eV lower), at Γ (one valley, 0.07 eV lower), at the zone-boundary point k = (0.5, 0.5, 0.5) (one valley, in one spin–orbit branch, 0.17 eV lower) and further off at other points. Here k is in the reciprocal axes of the conventional cell. Valleys with a barrier of under 15 meV between them count as one. Where the coupling parts the spins, a valley that is named for a point may lie beside it.", "The highest power factor is sought among the dopings of 10¹⁷ to 10²¹ per cm³ that give the coefficient the carriers' own sign, and leave the Fermi level within 0.5 eV of the gap. At 300, 600 and 900 K it is still rising at one of those limits.", "The remaining notes are on the crystal's structure and ground state.", "The crystal's relaxation began in space group Pc with 16 atoms in the primitive cell, and ended within 0.03 Å of the higher symmetry of space group Pna2_1."]}, "run_times": {"this_property": ["r²SCAN+SOC single point with band energies, 7 runs (16 atoms, 48 k-points): from 13 s (bands at 8 k-points) to 66 s (bands at 45 k-points) on 16 vCPUs, summing to 4.4 min.", "Gaussian-process model of a hybrid's correction to the bands, 3 runs: 3 to 4 s each on 4 vCPUs (AMD EPYC), summing to 11 s.", "HSE06+SOC single point with band energies, 2 runs (16 atoms, 3×3×3 k-mesh, light settings): 3.4 min (bands at 18 k-points) and 3.5 min (bands at 12 k-points) on 16 vCPUs (AMD EPYC).", "BoltzTraP2, band interpolation and Boltzmann transport (16 atoms, 32 bands, 439 irreducible k-points): 24 s on 4 vCPUs (AMD EPYC).", "BoltzTraP2, band interpolation and search for valleys (16 atoms, 32 bands, 439 irreducible k-points): 17 s on 4 vCPUs (AMD EPYC).", "Together these used 3.1 vCPU-hours."]}}